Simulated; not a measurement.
{"molecule": "ZrF3(NMe2)", "what": "How (dimethylamido)trifluorozirconium ionises, takes up an electron and breaks into ions, in the gas", "formula": "C2H6F3NZr", "ligands": {"NMe2": "dimethylamido"}, "about": "Each species is calculated as one molecule in vacuum, in its lowest form found. Molecules are chosen to fill series, and some have never been made.", "series": ["The ions of MF3(NMe2), in the gas", "The ions of Zr(NMe2)X3, in the gas", "The ions of ZrF3X, in the gas", "The ions of ZrFₙ(NMe2), in the gas", "The ions of ZrF₄₋ₙ(NMe2)ₙ, in the gas", "Ions by the loss of F from MF3(NMe2), in the gas", "Ions by the loss of X from Zr(NMe2)X3, in the gas", "Ions by the loss of F from ZrF3X, in the gas", "Ions by the loss of F from ZrFₙ(NMe2), in the gas", "Ions by the loss of F from ZrF₄₋ₙ(NMe2)ₙ, in the gas", "Ions by the loss of NMe2 from MF3(NMe2), in the gas", "Ions by the loss of NMe2 from Zr(NMe2)X3, in the gas", "Ions by the loss of X from ZrF3X, in the gas", "Ions by the loss of NMe2 from ZrFₙ(NMe2), in the gas", "Ions by the loss of NMe2 from ZrF₄₋ₙ(NMe2)ₙ, in the gas"], "method": {"program": "PySCF 2.15.1, with density fitting. Our own code converges most of its orbitals, by direct minimisation, moves the atoms, and does some of its sums in a faster order.", "structures": "Relaxed in ωB97X-D3(BJ) and def2-TZVP (def2-SVP on C and H past 12 atoms), with core potentials beyond Kr, and with diffuse s and p functions for an anion. Differences of its forces gave the harmonic vibrations. Hirshfeld's charges and spins rest on spherical, spin-restricted Hartree–Fock atoms in their ground configurations, with fractional fillings.", "search": "A neutral's shapes, conformers and spins were searched with the learned potential OrbMol-v2, and then with DFT. Each ion was relaxed in its likely spins, first in def2-SVP, from the neutral's structure, from forms that the potential proposed and, with up to 8 atoms, from stretched and bent ones. NMe2⁺ also started with a hydrogen moved on to the radical's N, O or S. An ion is given in the lowest form that any start reached, even if its bonds changed. Other isomers weren't searched for, and may lie lower.", "energies": "Differences of single points on those structures, with all electrons and scalar relativity (X2C), in x2c-TZVPPall with diffuse s, p and d functions (on H, x2c-TZVPall with a diffuse s). Each electronic state is the lowest found in ωB97X-D3(BJ), and the other methods start from it. Open shells are unrestricted, and so is a singlet where that was found to lower it. The main method is ωB97M-V, whose VV10 term is added after convergence, and B2GP-PLYP is a double hybrid. Each species has the spin that is lowest in ωB97M-V, unless all three other functionals put another lower. PBE0, and r²SCAN more so, tend to spread a hole or an extra electron too widely, which makes such ions too stable. An anion counts only if it holds its electron, in ωB97M-V and at its own structure, since the energy of one that doesn't depends on the basis.", "CCSD(T)": "On BHandHLYP's determinant of the same state, in x2c-QZVPPall with diffuse s to f functions (on H, x2c-TZVPPall with diffuse s and p). The empty orbitals are cut to the natural ones with fillings over about 10⁻⁴, and MP2 adds the rest. The valence is correlated, with the outer core of groups 1 to 12 and the filled d shell of groups 13 and 14. It isn't extrapolated to a complete basis.", "shared_terms": "Every method's value includes the same spin–orbit shift, from two-component X2C with Boettger's screening, in a split-valence basis, with 30% exact and 70% non-collinear Slater exchange, whose spin part is scaled where a transition metal's spin would otherwise change. In tests that scaling itself lowered a state by up to 0.14 eV (2% of an ionisation energy), and which states had it isn't recorded. The shift can also miss much of a degenerate level's lowering, which matters most in small radicals of heavy metals. Adiabatic values and thresholds are for 0 K, with the same unscaled zero-point energies. Vertical ones have none. An affinity is positive where the anion lies below the neutral.", "neutrals_whose_search_was_refined_in_PBE0-D3(BJ)_in_dft": ["ZrF3", "NMe2"]}, "checks_against_measurements": ["On 24 measured vertical ionisation energies of transition metals' compounds (d⁰ and d¹⁰ halides and oxides, metallocenes and two carbonyls), ωB97M-V is off by a mean of 0.22 eV (2.3%), which passes the limit of 5% that was set beforehand, as do its trends. It had no case like this one, so this counts as unchecked.", "On 23 measured adiabatic ionisation energies of transition metals' compounds (small oxides, carbonyls, Cp compounds and three monofluorides), ωB97M-V is off by a mean of 0.22 eV (2.9%), which passes the limit of 5% that was set beforehand, as do its trends. It had no case like this one, so this counts as unchecked.", "On 36 measured adiabatic electron affinities of transition metals' compounds (mostly oxides and carbonyls, with only two halides), ωB97M-V is off by a mean of 0.20 eV (9.8%), which passes the limit of 12% that was set beforehand, as do its trends. It had no case like this one, so this counts as unchecked.", "On 14 measured vertical detachment energies (two thirds of them of metal halides' closed-shell anions), ωB97M-V is off by a mean of 0.13 eV (2.7%), but that is too few to judge. It gave no value for 1 more. Its mean signed error is -2.0%, and its largest is 0.22 eV. Its differences between related molecules are 17% off, and 5 of the 5 that are clearly not zero have the right sign. The other methods' mean errors are PBE0-D3(BJ) 11.1% on 14, r²SCAN-D4 15.0% on 14, B2GP-PLYP-D3(BJ) 5.4% on 14, CCSD(T) 1.2% on 14.", "On 16 measured thresholds of dissociative ionisation (of halomethanes, three hydrides and three carbonyls), ωB97M-V is off by a mean of 0.25 eV (2.1%), which passes the limit of 3% that was set beforehand, as do its trends. It had no case like this one, so this counts as unchecked.", "Vertical affinities and the other thresholds have no check of their own."], "check_of_the_search": "120 of these molecules, of up to 25 atoms, were drawn at random and calculated again from other starts, with twice the search. Of 63 main-group ones, 59 kept their ionisation energies and adiabatic affinity within 0.05 eV (about 0.5% of an ionisation energy), and in 1 a value changed by over 0.2 eV or only one search found the ion. Of 57 with a transition metal, 54 kept their ionisation energies and adiabatic affinity within 0.05 eV (about 0.5% of an ionisation energy), and in none a value changed by over 0.2 eV or only one search found the ion.", "check_in_a_second_code": "Psi4 1.11 repeated ωB97M-V's single points for 56 small molecules drawn at random, from its own first guess and with no search for the electronic state. Of 99 adiabatic ionisation energies and affinities, 88 agree within 0.02 eV (about 0.2% of an ionisation energy, or 1% of an affinity), and 9 differ by over 0.1 eV. In 8 of those Psi4's total energies are the higher, as they would be if it stopped in a higher state. The median difference is 0.3 meV. ", "ionisation": {"vertical_ionisation_energy": {"eV": {"ωB97M-V": 9.12, "PBE0-D3(BJ)": 9.0, "r²SCAN-D4": 8.87, "B2GP-PLYP-D3(BJ)": 9.17, "CCSD(T)": 9.26}, "agreement": "They agree on its sign, and span 0.39 eV (4% of ωB97M-V's).", "of_which_eV": {"spin–orbit": 0.0}}, "adiabatic_ionisation_energy": {"eV": {"ωB97M-V": 8.45, "PBE0-D3(BJ)": 8.36, "r²SCAN-D4": 8.27, "B2GP-PLYP-D3(BJ)": 8.52, "CCSD(T)": 8.59}, "agreement": "They agree on its sign, and span 0.32 eV (4% of ωB97M-V's).", "of_which_eV": {"zero-point": -0.05, "spin–orbit": 0.0}}, "the_ion's_relaxation_from_the_neutral's_structure_in_ωB97M-V_eV": -0.61, "the_orbital_that_is_emptied_in_ωB97M-V": {"percent_on": {"N 2p": 65, "H 1s": 17, "Zr 4d": 9, "C 2p": 4}, "rms_radius_Å": 1.6, "without_that_electron_it_is_a": "doublet"}}, "attachment": {"adiabatic_electron_affinity": {"eV": {"ωB97M-V": 0.23, "PBE0-D3(BJ)": 0.2, "r²SCAN-D4": 0.25, "B2GP-PLYP-D3(BJ)": 0.19, "CCSD(T)": 0.25}, "agreement": "They agree on its sign, and span 0.06 eV (26% of ωB97M-V's).", "of_which_eV": {"zero-point": 0.05, "spin–orbit": 0.0}}, "anion's_vertical_detachment_energy": {"eV": {"ωB97M-V": 1.47, "PBE0-D3(BJ)": 1.49, "r²SCAN-D4": 1.46, "B2GP-PLYP-D3(BJ)": 1.42, "CCSD(T)": 1.46}, "agreement": "They agree on its sign, and span 0.07 eV (5% of ωB97M-V's).", "of_which_eV": {"spin–orbit": 0.0}}, "the_extra_electron's_orbital_in_the_relaxed_anion_in_ωB97M-V": {"percent_on": {"Zr 4d": 57, "Zr 5s": 32, "beyond the free atoms' filled and partly filled shells": 4}, "rms_radius_Å": 1.9, "without_that_electron_it_is_a": "singlet"}, "notes": ["At the neutral's structure, ZrF3(NMe2)⁻ isn't bound in these calculations, so no vertical affinity is given.", "With its dipole of 2.9 D in ωB97M-V, the neutral may hold an electron very weakly at its own structure, farther out than these bases reach."]}, "breaking": {"a_threshold_is": "The least energy that an electron has to bring, for two parts at rest in their lowest forms. An ion can appear later than that, since no barrier or rate of breaking is calculated, and attachment happens only at the molecule's resonances, which aren't calculated either. A negative threshold means that the step gives out energy. To break a bond into neutrals or an ion pair, an electron usually has to excite the molecule first, which can take several eV more than the energy given. Only the breaks that are listed were calculated, and another, such as one within a ligand or the loss of H2 or HX, may need less.", "breaks": [{"parts": [{"species": "ZrF2(NMe2)", "name": "(dimethylamido)difluorozirconium", "spins": {"ZrF2(NMe2)": "doublet", "ZrF2(NMe2)⁺": "singlet", "ZrF2(NMe2)⁻": "singlet"}, "in_ωB97M-V_eV": {"adiabatic ionisation energy": 6.66, "adiabatic electron affinity": 0.57}}, {"species": "F", "name": "fluorine atom", "spins": {"F": "doublet", "F⁺": "triplet", "F⁻": "singlet"}, "in_ωB97M-V_eV": {"adiabatic ionisation energy": 17.43, "adiabatic electron affinity": 3.34}}], "thresholds": [{"bond dissociation energy at 0 K": "ZrF3(NMe2) → ZrF2(NMe2) + F", "eV": {"ωB97M-V": 6.67, "PBE0-D3(BJ)": 6.5, "r²SCAN-D4": 6.61, "B2GP-PLYP-D3(BJ)": 6.65, "CCSD(T)": 6.67}, "agreement": "They agree on its sign, and span 0.17 eV (3% of ωB97M-V's).", "of_which_eV": {"zero-point": -0.07, "spin–orbit": 0.0}}, {"dissociative ionisation": "e⁻ + ZrF3(NMe2) → ZrF2(NMe2)⁺ + F + 2 e⁻", "eV": {"ωB97M-V": 13.33, "PBE0-D3(BJ)": 13.17, "r²SCAN-D4": 13.27, "B2GP-PLYP-D3(BJ)": 13.3, "CCSD(T)": 13.37}, "agreement": "They agree on its sign, and span 0.20 eV (2% of ωB97M-V's).", "of_which_eV": {"zero-point": -0.04, "spin–orbit": 0.0}, "dissociation_energy_of_ZrF3(NMe2)⁺_into_these_in_ωB97M-V_eV": 4.87}, {"dissociative ionisation": "e⁻ + ZrF3(NMe2) → ZrF2(NMe2) + F⁺ + 2 e⁻", "eV": {"ωB97M-V": 24.09, "PBE0-D3(BJ)": 23.93, "r²SCAN-D4": 24.13, "B2GP-PLYP-D3(BJ)": 24.01, "CCSD(T)": 24.0}, "agreement": "They agree on its sign, and span 0.20 eV (1% of ωB97M-V's).", "of_which_eV": {"zero-point": -0.07, "spin–orbit": 0.0}, "dissociation_energy_of_ZrF3(NMe2)⁺_into_these_in_ωB97M-V_eV": 15.64}, {"dissociative attachment": "e⁻ + ZrF3(NMe2) → ZrF2(NMe2)⁻ + F", "eV": {"ωB97M-V": 6.09, "PBE0-D3(BJ)": 6.02, "r²SCAN-D4": 6.17, "B2GP-PLYP-D3(BJ)": 6.05, "CCSD(T)": 5.97}, "agreement": "They agree on its sign, and span 0.20 eV (3% of ωB97M-V's).", "of_which_eV": {"zero-point": -0.1, "spin–orbit": 0.0}, "dissociation_energy_of_ZrF3(NMe2)⁻_into_these_in_ωB97M-V_eV": 6.33}, {"dissociative attachment": "e⁻ + ZrF3(NMe2) → ZrF2(NMe2) + F⁻", "eV": {"ωB97M-V": 3.33, "PBE0-D3(BJ)": 3.28, "r²SCAN-D4": 3.32, "B2GP-PLYP-D3(BJ)": 3.29, "CCSD(T)": 3.33}, "agreement": "They agree on its sign, and span 0.05 eV (2% of ωB97M-V's).", "of_which_eV": {"zero-point": -0.07, "spin–orbit": 0.0}, "dissociation_energy_of_ZrF3(NMe2)⁻_into_these_in_ωB97M-V_eV": 3.56}, {"ion pair": "e⁻ + ZrF3(NMe2) → ZrF2(NMe2)⁺ + F⁻ + e⁻", "eV": {"ωB97M-V": 9.99, "PBE0-D3(BJ)": 9.95, "r²SCAN-D4": 9.99, "B2GP-PLYP-D3(BJ)": 9.94, "CCSD(T)": 10.02}, "agreement": "They agree on its sign, and span 0.08 eV (1% of ωB97M-V's).", "of_which_eV": {"zero-point": -0.04, "spin–orbit": 0.0}}]}, {"parts": [{"species": "ZrF3", "name": "zirconium trifluoride", "spins": {"ZrF3": "doublet", "ZrF3⁺": "singlet", "ZrF3⁻": "singlet"}, "in_ωB97M-V_eV": {"adiabatic ionisation energy": 7.88, "adiabatic electron affinity": 1.01}}, {"species": "NMe2", "name": "dimethylaminyl radical", "spins": {"NMe2": "doublet", "NMe2⁺": "singlet", "NMe2⁻": "singlet"}, "in_ωB97M-V_eV": {"adiabatic ionisation energy, to NMe2⁺ (rearranged)": 5.76, "adiabatic electron affinity": 0.47}, "notes": ["NMe2⁺ has 1 stretched or broken C–H bond (1.97 Å) and 1 new N–H contact at a bonding distance (1.02 Å).", "In the search's def2-SVP, the lowest form with the neutral's bonds is a triplet 3.2 eV higher, which may not be a minimum."]}], "thresholds": [{"bond dissociation energy at 0 K": "ZrF3(NMe2) → ZrF3 + NMe2", "eV": {"ωB97M-V": 3.84, "PBE0-D3(BJ)": 3.76, "r²SCAN-D4": 3.68, "B2GP-PLYP-D3(BJ)": 3.96, "CCSD(T)": 3.96}, "agreement": "They agree on its sign, and span 0.28 eV (7% of ωB97M-V's).", "of_which_eV": {"zero-point": -0.13, "spin–orbit": 0.0}}, {"dissociative ionisation": "e⁻ + ZrF3(NMe2) → ZrF3⁺ + NMe2 + 2 e⁻", "eV": {"ωB97M-V": 11.73, "PBE0-D3(BJ)": 11.67, "r²SCAN-D4": 11.53, "B2GP-PLYP-D3(BJ)": 11.9, "CCSD(T)": 11.9}, "agreement": "They agree on its sign, and span 0.37 eV (3% of ωB97M-V's).", "of_which_eV": {"zero-point": -0.11, "spin–orbit": 0.0}, "dissociation_energy_of_ZrF3(NMe2)⁺_into_these_in_ωB97M-V_eV": 3.27}, {"dissociative ionisation": "e⁻ + ZrF3(NMe2) → ZrF3 + NMe2⁺ (rearranged) + 2 e⁻", "eV": {"ωB97M-V": 9.6, "PBE0-D3(BJ)": 9.65, "r²SCAN-D4": 9.67, "B2GP-PLYP-D3(BJ)": 9.69, "CCSD(T)": 9.7}, "agreement": "They agree on its sign, and span 0.10 eV (1% of ωB97M-V's).", "of_which_eV": {"zero-point": 0.01, "spin–orbit": 0.0}, "dissociation_energy_of_ZrF3(NMe2)⁺_into_these_in_ωB97M-V_eV": 1.15}, {"dissociative attachment": "e⁻ + ZrF3(NMe2) → ZrF3⁻ + NMe2", "eV": {"ωB97M-V": 2.83, "PBE0-D3(BJ)": 2.86, "r²SCAN-D4": 2.85, "B2GP-PLYP-D3(BJ)": 2.95, "CCSD(T)": 2.84}, "agreement": "They agree on its sign, and span 0.12 eV (4% of ωB97M-V's).", "of_which_eV": {"zero-point": -0.15, "spin–orbit": 0.0}, "dissociation_energy_of_ZrF3(NMe2)⁻_into_these_in_ωB97M-V_eV": 3.07}, {"dissociative attachment": "e⁻ + ZrF3(NMe2) → ZrF3 + NMe2⁻", "eV": {"ωB97M-V": 3.38, "PBE0-D3(BJ)": 3.36, "r²SCAN-D4": 3.28, "B2GP-PLYP-D3(BJ)": 3.5, "CCSD(T)": 3.45}, "agreement": "They agree on its sign, and span 0.22 eV (7% of ωB97M-V's).", "of_which_eV": {"zero-point": -0.21, "spin–orbit": 0.0}, "dissociation_energy_of_ZrF3(NMe2)⁻_into_these_in_ωB97M-V_eV": 3.61}, {"ion pair": "e⁻ + ZrF3(NMe2) → ZrF3⁻ + NMe2⁺ (rearranged) + e⁻", "eV": {"ωB97M-V": 8.59, "PBE0-D3(BJ)": 8.75, "r²SCAN-D4": 8.84, "B2GP-PLYP-D3(BJ)": 8.68, "CCSD(T)": 8.58}, "agreement": "They agree on its sign, and span 0.26 eV (3% of ωB97M-V's).", "of_which_eV": {"zero-point": 0.0, "spin–orbit": 0.0}}]}], "notes": ["In ωB97M-V the lowest dissociative ionisation here is e⁻ + ZrF3(NMe2) → ZrF3 + NMe2⁺ (rearranged) + 2 e⁻, at 9.60 eV. It's the lowest in the other methods too.", "Of the thresholds given, the lowest whose ion keeps its own bonds is e⁻ + ZrF3(NMe2) → ZrF3⁺ + NMe2 + 2 e⁻, at 11.73 eV.", "In ωB97M-V the lowest dissociative attachment here is e⁻ + ZrF3(NMe2) → ZrF3⁻ + NMe2, at 2.83 eV. It's the lowest in the other methods too."]}, "structures": [{"species": "ZrF3(NMe2)", "spin": "singlet", "starts_relaxed": {"by the learned potential": 16, "by DFT": 2}, "in_ωB97X-D3(BJ)": {"parts": [{"part": "Zr", "count": 1, "Hirshfeld_charge_e": 0.91}, {"part": "F", "count": 3, "distances_Å": {"Zr–F": 1.921}, "Hirshfeld_charge_e": -0.29}, {"part": "NMe2", "count": 1, "distances_Å": {"Zr–N": 1.995}, "Hirshfeld_charge_e": -0.05}], "angles_degrees": {"F–Zr–F": [107, 112, 113], "F–Zr–N": [108]}, "zero_point_energy_eV": 2.397, "atoms_Å": "Zr 0.000 0.000 0.000; F 1.199 0.183 1.490; F -0.006 1.547 -1.128; F 0.484 -1.609 -0.934; C -3.061 0.524 0.579; N -1.841 -0.245 0.728; C -1.963 -1.417 1.583; H -3.421 0.900 1.555; H -3.868 -0.085 0.132; H -2.887 1.391 -0.076; H -0.996 -1.951 1.652; H -2.701 -2.138 1.186; H -2.256 -1.143 2.613"}}, {"species": "ZrF3(NMe2)⁺", "spin": "doublet", "⟨S²⟩_in_ωB97M-V": 0.75, "starts_relaxed": {"by the learned potential": 20, "by DFT": 3}, "in_ωB97X-D3(BJ)": {"parts": [{"part": "Zr", "count": 1, "Hirshfeld_charge_e": 1.12, "Hirshfeld_spin": 0.04}, {"part": "F", "count": 3, "distances_Å": {"Zr–F": 1.871}, "Hirshfeld_charge_e": -0.22, "Hirshfeld_spin": 0.01}, {"part": "NMe2", "count": 1, "distances_Å": {"Zr–N": 2.221}, "Hirshfeld_charge_e": 0.54, "Hirshfeld_spin": 0.95}], "angles_degrees": {"F–Zr–F": [113, 115], "F–Zr–N": [103, 104]}, "zero_point_energy_eV": 2.348, "atoms_Å": "Zr 0.000 0.000 0.000; F 1.088 0.267 1.499; F -0.230 1.503 -1.093; F 0.359 -1.598 -0.905; C -3.163 0.481 0.660; N -2.010 -0.355 0.875; C -2.186 -1.506 1.726; H -3.537 0.850 1.633; H -3.976 -0.123 0.214; H -2.926 1.329 0.003; H -1.250 -2.074 1.834; H -2.967 -2.164 1.300; H -2.538 -1.181 2.722"}}, {"species": "ZrF3(NMe2)⁻", "spin": "doublet", "⟨S²⟩_in_ωB97M-V": 0.75, "starts_relaxed": {"by the learned potential": 20, "by DFT": 2}, "in_ωB97X-D3(BJ)": {"parts": [{"part": "Zr", "count": 1, "Hirshfeld_charge_e": 0.47, "Hirshfeld_spin": 0.9}, {"part": "F", "count": 1, "distances_Å": {"Zr–F": 1.997}, "Hirshfeld_charge_e": -0.37, "Hirshfeld_spin": 0.02}, {"part": "F", "count": 2, "distances_Å": {"Zr–F": 1.996}, "Hirshfeld_charge_e": -0.35, "Hirshfeld_spin": 0.02}, {"part": "NMe2", "count": 1, "distances_Å": {"Zr–N": 2.115}, "Hirshfeld_charge_e": -0.38, "Hirshfeld_spin": 0.05}], "angles_degrees": {"F–Zr–F": [95, 158], "F–Zr–N": [92, 142]}, "zero_point_energy_eV": 2.344, "atoms_Å": "Zr 0.000 0.000 0.000; F 1.670 0.778 0.771; F -0.548 1.680 -0.928; F 0.595 -1.893 0.213; C -3.084 0.470 0.473; N -1.998 -0.482 0.498; C -2.390 -1.694 1.178; H -3.422 0.758 1.496; H -3.979 0.061 -0.048; H -2.781 1.388 -0.054; H -1.560 -2.417 1.189; H -3.258 -2.183 0.680; H -2.698 -1.510 2.234"}}], "run_times": ["search over shapes, conformers and spins, with the learned potential OrbMol-v2, 2 runs (12 to 13 atoms): 21 to 26 s each on 4 vCPUs (AMD EPYC).", "ωB97X-D3(BJ) relaxations of a neutral species, with its vibrations, and its single points in four functionals and with spin–orbit coupling, and its ions at that structure, its Hartree–Fock orbitals and its dipole in small fields, in PySCF, 2 runs (12 to 13 atoms): 821 to 1,010 s each on 8 vCPUs (AMD EPYC).", "CCSD(T) in a quadruple-zeta basis, in PySCF, 5 runs (13 atoms): 702 to 8,249 s each on 32 vCPUs (AMD EPYC, Intel Xeon).", "search over the ions' shapes, conformers and spins, with the learned potential OrbMol-v2, 4 runs (4 to 13 atoms): 17 to 78 s each on 4 vCPUs (AMD EPYC).", "ωB97X-D3(BJ) relaxations of a cation, with its vibrations, and its single points in four functionals and with spin–orbit coupling, in PySCF, 2 runs (12 to 13 atoms): 758 to 806 s each on 8 vCPUs (AMD EPYC).", "ωB97X-D3(BJ) relaxations of an anion, with its vibrations, and its single points in four functionals and with spin–orbit coupling, in PySCF, 2 runs (12 to 13 atoms): 711 to 1,061 s each on 8 vCPUs (AMD EPYC).", "CCSD(T) in a quadruple-zeta basis, in PySCF, 12 runs (4 to 12 atoms): 46 to 3,556 s each on 16 vCPUs (AMD EPYC, Intel Xeon).", "ωB97X-D3(BJ) relaxations of a neutral species, with its vibrations, and its single points in four functionals and with spin–orbit coupling, and its ions at that structure, its Hartree–Fock orbitals and its dipole in small fields, in PySCF, 3 runs (1 to 9 atoms): 14 to 333 s each on 4 vCPUs (AMD EPYC).", "CCSD(T) in a quadruple-zeta basis, in PySCF, 6 runs (1 to 9 atoms): 7 to 250 s each on 4 vCPUs (AMD EPYC, Intel Xeon).", "ωB97X-D3(BJ) relaxations of a cation, with its vibrations, and its single points in four functionals and with spin–orbit coupling, in PySCF, 3 runs (1 to 9 atoms): 10 to 185 s each on 4 vCPUs (AMD EPYC, Intel Xeon).", "ωB97X-D3(BJ) relaxations of an anion, with its vibrations, and its single points in four functionals and with spin–orbit coupling, in PySCF, 3 runs (1 to 9 atoms): 13 to 431 s each on 4 vCPUs (AMD EPYC)."]}